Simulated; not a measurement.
{"fragment": "Mo(PF)", "formula": "MoPF", "face": "Mo(110)", "about": "Part of a network of reactions for the thermal atomic layer deposition of Mo on itself. The slab was cut from the crystal at rev-vdW-DF2's lattice (a = 3.149 Å), and is 6.7 Å thick, with its lowest 50% of atoms held. In rev-vdW-DF2's tests of this slab with Cl, CO and an adatom, a finer k-mesh than the energies' moved an energy of adsorption by up to 0.03 eV (1.5%), a wider cell (where the site was the same) by 0.02 eV (0.8%), and more held layers by 0.02 eV (0.9%), where the percentages are of those energies' mean size. ", "method": "Plane-wave PAW DFT. rev-vdW-DF2 made the structures and vibrations, from starts that learned potentials proposed, and r²SCAN+rVV10, optB88-vdW and RPBE are single points on those structures. optB88-vdW is close kin to rev-vdW-DF2, so their agreement shows little, and RPBE has no dispersion, so it binds large fragments too weakly. A star marks what is adsorbed. Each fragment is alone in its cell on a clean face, where a film that grows is crowded and rough. Energies are electronic, with no zero-point energy unless they say so. The slab is Mo64, with its lowest 32 atoms held, in a cell of 1.12 nm² by 22.5 Å, with a dipole correction. Its k-mesh is 2×2 shifted for structures and 3×3 for energies, which are extrapolated from a Gaussian smearing of 0.2 eV. Each energy had a search for lower electronic states. rev-vdW-DF2's also tested for a magnet, and the other methods have spin only where it found one. Free molecules and solids were relaxed in rev-vdW-DF2 too, in cells and meshes of their own, and each method has one cutoff for them and the slab. Atoms count as bonded within 1.22 times the sum of their covalent radii plus 0.1 Å, and hollows of different stacking aren't told apart. Wavenumbers are with the slab held still, so by the reduced mass the stretch of a bond to one of its atoms is too low, by up to about half where that atom is much the lighter.", "search": "The learned potential PET-MAD relaxed 112 starts, which were made by docking it at random sites. It then tried 64 changes to the lowest. Another learned potential relaxed 144 more starts. DFT relaxed 2 of the proposed structures.", "known_errors": ["Against 9 binding energies of H, O and small molecules on Ru, Rh and Ir, derived from measurements, the mean absolute error was 0.33 eV (29% of the mean size) in rev-vdW-DF2, 0.49 (43%) in r²SCAN+rVV10, 0.33 (29%) in optB88-vdW and 0.29 (25%) in RPBE. In rev-vdW-DF2, all of them were too strong. RPBE's error is mostly that of NH₃ and two alkanes, which it binds too weakly or not at all. In rev-vdW-DF2, 7 differences between them of over 0.2 eV (0.61 on average) were 25% off, and 100% had the right sign. So rev-vdW-DF2 missed our pass mark (0.2 eV and 25%, with differences under 50% off and 85% right in sign). Trends between faces are barely tested. No measured case had a halogen, a precursor or a large ligand, or was on Mo or a compound.", "In all 26 whole reactions that were checked against tabulated enthalpies (of metal halides, carbonyls and RuO₄), all four methods put the way from the gaseous precursor to the film too far uphill, by a mean 1.6 to 1.9 eV a molecule (47% to 57% of the mean size). Their spread doesn't show this error, and how it's shared among the steps is unknown.", "A random 75 early fragments were searched again, about three times as hard and from another seed. In rev-vdW-DF2 that found a state over 0.1 eV lower (3% of a mean formation energy) in 6 of them, by at most 0.8 eV. The larger ones among them had had about 50 to 65 starts on PET-MAD, where later ones have 112."], "first_starts_that_became_something_else_on_PET-MAD": {"MoP* + F*": 58, "MoPF*": 3, "Mo* + PF*": 1}, "formation_energy_eV": {"reaction": "Mo(solid) + HF(g) + PH3(g) → Mo(PF)* + 2 H2(g)", "rev-vdW-DF2": -1.54, "r²SCAN+rVV10": -1.66, "optB88-vdW": -1.57, "RPBE": -1.12, "range": "0.54 eV, 37% of their mean size (0.12 eV without RPBE)", "signs": "agree"}, "in_rev-vdW-DF2": {"bonded": "Mo to 4 Mo; P to 4 Mo", "bonds_to_the_slab_Å": {"Mo1–Mo(s)": [2.41, 2.42, 2.88, 2.92], "P3–Mo(s)": [2.39, 2.44, 2.65, 2.97]}, "own_bonds_Å": {"Mo1–P3": 2.53, "F2–P3": 1.65}, "bader_charge_e": -0.65, "bader_charges_e": {"Mo1": 0.11, "F2": -0.8, "P3": 0.04}, "work_function_eV": {"clean": 4.84, "with_it": 4.77}, "d_band_centre_of_the_bonded_atoms_when_clean_eV": -0.21, "largest_move_of_a_slab_atom_Å": 0.11, "wavenumbers_cm-1": "50 81 110 139 184 224 236 292 688", "structure_Å": "Mo1 0.00 0.00 1.88; F2 -3.02 -0.07 3.36; P3 -2.52 -0.19 1.80; Mo(s) -1.78 1.32 0.04; Mo(s) -0.88 -1.39 0.10; Mo(s) 0.94 1.24 0.04; Mo(s) 1.85 -1.37 0.08; Mo(s) -4.49 1.22 0.09; Mo(s) -3.63 -1.37 0.04"}, "doubts": ["Some of these results are doubtful; see the notes after them."], "notes_on_the_results": {"doubts": ["In DFT 1 of its 2 starts didn't stay whole, and the lowest of those became MoP* + F*, so this minimum may be a high and short-lived one, whose energy is no guide to how strongly the face binds it."]}, "run_times": ["a search for a fragment's poses with the learned potential PET-MAD (67 atoms): 340 s on 16 vCPUs (AMD EPYC).", "relaxations with a learned potential, and not DFT (67 atoms): 25 s on one shared H100.", "rev-vdW-DF2 relaxation of a slab, 3 runs (64 to 67 atoms): 29 to 313 s each on 16 vCPUs (AMD EPYC).", "rev-vdW-DF2 single point on a slab, with a search for lower electronic states, 3 runs (64 to 67 atoms): 19 to 422 s each on 16 vCPUs (AMD EPYC).", "r²SCAN+rVV10 single point on a slab, with a search for lower electronic states, 2 runs (64 to 67 atoms): 123 to 223 s each on 16 vCPUs (AMD EPYC).", "optB88-vdW single point on a slab, with a search for lower electronic states, 2 runs (64 to 67 atoms): 37 to 73 s each on 16 vCPUs (AMD EPYC).", "RPBE single point on a slab, with a search for lower electronic states, 2 runs (64 to 67 atoms): 32 to 55 s each on 16 vCPUs (AMD EPYC).", "rev-vdW-DF2 force constants of an adsorbate by finite differences in the DFT code (67 atoms): 382 s on 16 vCPUs (AMD EPYC)."]}